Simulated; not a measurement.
{"formula": "Rb3CrS3", "space_group": "P-1", "property": "magnetic ordering temperature, exchange couplings and magnons", "method": {"name": "r²SCAN+rVV10 fit to collinear orders' energies, with a classical Monte Carlo", "program": "The DFT code and UppASD 6.0.2", "known_error": "On insulators in our tests, it came within a quarter of the measured ordering temperature for 8 of 17, and was mostly too high."}, "notes": ["These values belong to the calculated collinear order, which may well not be the real one, and another order would have others.", "The couplings are from the energies of collinear orders, with the relaxed crystal held. 22 runs were made, in cells of up to 56 atoms. The k-meshes have 12 to 24 points.", "The model leaves out anisotropy, which can hold a collinear order against a small gain.", "The Curie–Weiss temperature is much rougher than an ordering temperature, and can have the wrong sign where couplings compete.", "A coupling's neighbours are the number of such pairs that an atom of its first site has, on average.", "With the same couplings, quantum spins S would have mean-field and Curie–Weiss temperatures (S + 1)/S times as large as these classical ones.", "For Cr, Mn, Fe and Ni, r²SCAN's couplings are about 1.2 to 2.2 times too strong (judging by Alaei et al., arXiv:2504.15764). Classical spins order too low, which partly hides that in the temperature.", "An element's sites are numbered as they come in the structure.", "The remaining notes are on the crystal's structure and ground state.", "Without a U, the gap in r²SCAN+rVV10 of a compound with moments on an open d shell can be several times too narrow.", "r²SCAN+rVV10 can choose the wrong magnetic order, or give one to a crystal that really has none."], "caution": "Some of these results are doubtful; see the notes after them.", "values": {"curie_temperature_K": null, "mean_field_temperature_K": null, "curie_weiss_temperature_K": -8.7, "model_keeps_the_order": false, "magnon_bandwidth_meV": null, "mean_spins_with_what_they_induce_μB": {"Cr1": 3.0, "Cr2": 3.0}, "chief_couplings": [{"pair": "Cr1–Cr1", "distance_Å": 3.08, "neighbours": 1, "spins": "parallel", "J_meV": 44.2}, {"pair": "Cr1–Cr1", "distance_Å": 7.04, "neighbours": 1, "spins": "parallel", "J_meV": 0.6}, {"pair": "Cr1–Cr1", "distance_Å": 7.15, "neighbours": 2, "spins": "parallel", "J_meV": 0.7}, {"pair": "Cr2–Cr2", "distance_Å": 3.25, "neighbours": 1, "spins": "opposed", "J_meV": -53.2}, {"pair": "Cr1–Cr2", "distance_Å": 6.91, "neighbours": 1, "spins": "half opposed", "J_meV": 0.7}, {"pair": "Cr1–Cr2", "distance_Å": 6.91, "neighbours": 1, "spins": "half opposed", "J_meV": 0.5}]}, "structure": {"cell": {"a": 7.153, "b": 9.324, "c": 12.571, "alpha": 85.84, "beta": 88.59, "gamma": 87.85}, "sites": [["Rb", "2i", 0.0872, 0.478, 0.138], ["Rb", "2i", 0.1481, 0.8481, 0.7159], ["Rb", "2i", 0.231, 0.1063, 0.9324], ["Rb", "2i", 0.3116, 0.1133, 0.4377], ["Rb", "2i", 0.3136, 0.8355, 0.2158], ["Rb", "2i", 0.4111, 0.4777, 0.6413], ["Cr", "2i", 0.0491, 0.6478, 0.4464], ["Cr", "2i", 0.4419, 0.6563, 0.9424], ["S", "2i", 0.1053, 0.4193, 0.3952], ["S", "2i", 0.1086, 0.2036, 0.6728], ["S", "2i", 0.1602, 0.7625, 0.9766], ["S", "2i", 0.3119, 0.762, 0.4784], ["S", "2i", 0.4128, 0.4224, 0.9003], ["S", "2i", 0.425, 0.1791, 0.1727]], "relaxed_in": "r²SCAN+rVV10", "starting_structure": "a calculated one from the Alexandria database"}, "ground_state": {"method": "r²SCAN+rVV10", "program": "dft", "energy_above_hull_meV_per_atom": 22, "magnetic_order": "ferrimagnetic"}, "notes_on_the_results": {"notes": ["They are fitted to E = −Σ J e·e over pairs of unit vectors, so a positive J favours parallel spins. There are 12 couplings, out to 7.2 Å, which take in those of longer bonds. Of the couplings, 6 are too small to tell from none, and taken as none. The fit misses the energies by 0.27 meV per spin, where those energies span 49 meV per spin.", "All of one atom's couplings add up to: Cr1 +46.3, Cr2 +53.2 meV. In such a sum each counts as positive where it favours this order. In the model, parallel spins lie 26 meV per spin above this order, with the structure held.", "Cooled in UppASD, the model ends in a spiral or canted state, 0.60 meV per spin below this order. That gain is 2.4% of the cooled state's energy. In that state the Cr1–Cr2 pairs at 6.91 Å that are opposed in this order have a mean cosine of +1.00.", "In a classical Monte Carlo (UppASD) the cooled state orders at 8.1 K, against 207 K in mean field. Since that state isn't the collinear order that was calculated, neither of its temperatures is given as a value. In one direction its order has next to no stiffness, since its layers or chains are hardly coupled or since couplings cancel, and a lone layer or chain of such spins never quite orders. So the Monte Carlo's figure is only an estimate: the temperature at which the order spreads across the finite sample that was simulated, or across one of its layers. Whether and where the real crystal orders would depend on its anisotropy and on quantum fluctuations, which are left out. In a ferrimagnet the Curie–Weiss temperature describes only the susceptibility far above the transition, and says little about the transition itself.", "The remaining notes are on the crystal's structure and ground state.", "The crystal's relaxation moved far from the starting structure.", "The crystal's relaxation began in space group P2_1/c with 28 atoms in the primitive cell, and didn't keep that symmetry.", "Against the structure on which the magnetic orders were first compared, the lowest one's relaxation strains the crystal by up to 2.8% and shifts atoms by up to 0.21 Å."]}, "run_times": {"this_property": ["r²SCAN+rVV10 single point, 22 runs (spin-polarised): from 63 s (28 atoms, 24 k-points) to 4.0 min (56 atoms, 16 k-points) on 16 vCPUs (Intel Xeon), summing to 40 min.", "UppASD, classical Heisenberg Monte Carlo temperature scan with the model's ground state (4 spins and 9 couplings per cell, supercells of some thousands of spins): 84 s on 16 vCPUs (AMD EPYC).", "Together these used 11 vCPU-hours."]}}